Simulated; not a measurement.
{"formula": "Hf4CuInC2", "space_group": "P-6m2", "property": "electric field gradients and quadrupole couplings", "method": {"name": "r²SCAN", "program": "dft", "known_error": "In our tests on 74 crystals, 83 quadrupole couplings of various elements lay typically 10% from the measured ones, and within 25% four times in five, though small ones can be far off."}, "notes": ["The gradients are for atoms at rest. Vzz is the tensor's principal value of largest size. A coupling is the size of eQVzz/h, for the isotope's tabulated quadrupole moment Q (Stone, IAEA, INDC(NDS)-0833, 2021). A site's number counts its element's sites in the structure's order.", "Spin–orbit coupling is left out, which can move the gradients at and beside Hf and In. In our tests it moved some heavy elements' by next to nothing, and Bi's in Bi₂Se₃ by over half."], "caution": "Some of these results are doubtful; see the notes after them.", "structure": {"cell": {"a": 3.286, "c": 14.081}, "sites": [["Hf", "2g", 0, 0, 0.3236], ["Hf", "2h", "1/3", "2/3", 0.1443], ["Cu", "1a", 0, 0, 0], ["In", "1d", "1/3", "2/3", 0.5], ["C", "2i", "2/3", "1/3", 0.238]], "relaxed_in": "r²SCAN", "starting_structure": "a calculated one from the Open Quantum Materials Database"}, "values": {"sites": {"Hf1": {"Vzz_1e21_V_per_m2": 12.0, "asymmetry": 0.0, "isotope": "177Hf", "quadrupole_coupling_size_MHz": 982, "highest_NQR_line_MHz": 210}, "Hf2": {"Vzz_1e21_V_per_m2": 2.52, "asymmetry": 0.0, "isotope": "177Hf", "quadrupole_coupling_size_MHz": 206, "highest_NQR_line_MHz": 44.1}, "Cu": {"Vzz_1e21_V_per_m2": -5.26, "asymmetry": 0.0, "Vzz_axis": "along c", "isotope": "63Cu", "quadrupole_coupling_size_MHz": 28.0, "highest_NQR_line_MHz": 14.0}, "In": {"Vzz_1e21_V_per_m2": -24.7, "asymmetry": 0.0, "isotope": "115In", "quadrupole_coupling_size_MHz": 462, "highest_NQR_line_MHz": 76.9}, "C": {"Vzz_1e21_V_per_m2": 0.22, "asymmetry": 0.0}}}, "ground_state": {"method": "r²SCAN", "program": "dft", "energy_above_hull_meV_per_atom": 105, "magnetic_order": "none"}, "notes_on_the_results": {"notes": ["By Löwdin's projections, Cu's d orbitals hold 9.66 electrons, and dxy + dx²−y² − (dxz + dyz)/2 − dz² is +0.04, with z along the axis of Vzz. These counts move charge from anions to cations, so they compare only between sites with like neighbours, and to about 0.03 electron. A positive imbalance makes Vzz more positive, but uneven p orbitals, which aren't counted, often outweigh it.", "At Hf1, Hf2, In and C, a coarser mesh of k-points may change the gradient by up to a quarter, or by 0.04 × 10²¹ V/m² where it is small."]}, "run_times": {"this_property": ["r²SCAN single point with electric field gradients (8 atoms, 3,750 k-points): 31 s on 16 vCPUs (AMD EPYC).", "r²SCAN single point with electric field gradients (8 atoms, 1,805 k-points): 44 s on 4 vCPUs (AMD EPYC).", "r²SCAN single point (8 atoms, 900 k-points): 44 s on 4 vCPUs (AMD EPYC).", "Together these used 14 vCPU-minutes."]}}